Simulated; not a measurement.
{"formula": "FrNa4I5", "space_group": "C2/m", "property": "electric field gradients and quadrupole couplings", "method": {"name": "r²SCAN+rVV10", "program": "dft", "known_error": "In our tests on 74 crystals, 83 quadrupole couplings of various elements lay typically 10% from the measured ones, and within 25% four times in five, though small ones can be far off."}, "notes": ["The gradients are for atoms at rest. Vzz is the tensor's principal value of largest size. A coupling is the size of eQVzz/h, for the isotope's tabulated quadrupole moment Q (Stone, IAEA, INDC(NDS)-0833, 2021). A site's number counts its element's sites in the structure's order.", "Spin–orbit coupling is left out, which can move the gradients at and beside I. In our tests it moved some heavy elements' by next to nothing, and Bi's in Bi₂Se₃ by over half.", "We haven't compared a gradient at Fr with measurement, so the known error doesn't cover it.", "The remaining notes are on the crystal's structure and ground state.", "Nearly all the compounds of Fr from which the hull is built are copies of like elements' compounds, so a missing competing phase is likelier than usual.", "The gap of a halide in r²SCAN+rVV10 is typically 25 to 35% too narrow, by our tests.", "With spin–orbit coupling a gap in r²SCAN+rVV10 is usually too narrow, so it needn't be nearer the real one than the gap without."], "structure": {"cell": {"a": 15.2, "b": 4.618, "c": 12.44, "beta": 118.45}, "sites": [["Fr", "2a", 0, 0, 0], ["Na", "4i", 0.1894, 0, 0.7552], ["Na", "4i", 0.4063, 0, 0.5977], ["I", "2c", 0, 0, 0.5], ["I", "4i", 0.2071, 0, 0.33], ["I", "4i", 0.3875, 0, 0.144]], "relaxed_in": "r²SCAN+rVV10", "starting_structure": "a guess, made by putting other elements into another crystal's structure, with its cell estimated from like compounds, by learned potentials and a fit to DFT's volumes"}, "values": {"sites": {"Fr": {"Vzz_1e21_V_per_m2": -18.2, "asymmetry": 0.65}, "Na1": {"Vzz_1e21_V_per_m2": 0.61, "asymmetry": 0.23, "isotope": "23Na", "quadrupole_coupling_size_MHz": 1.53, "highest_NQR_line_MHz": 0.771}, "Na2": {"Vzz_1e21_V_per_m2": -0.109, "asymmetry": 0.74, "isotope": "23Na", "quadrupole_coupling_size_MHz": 0.274, "highest_NQR_line_MHz": 0.149}, "I1": {"Vzz_1e21_V_per_m2": 1.05, "asymmetry": 0.61, "Vzz_axis": "along b", "isotope": "127I", "quadrupole_coupling_size_MHz": 17.4, "highest_NQR_line_MHz": 4.92}, "I2": {"Vzz_1e21_V_per_m2": 4.14, "asymmetry": 0.71, "Vzz_axis": "along b", "isotope": "127I", "quadrupole_coupling_size_MHz": 68.8, "highest_NQR_line_MHz": 19.1}, "I3": {"Vzz_1e21_V_per_m2": -2.28, "asymmetry": 0.38, "Vzz_axis": "along b", "isotope": "127I", "quadrupole_coupling_size_MHz": 38.0, "highest_NQR_line_MHz": 11.1}}}, "ground_state": {"method": "r²SCAN+rVV10", "program": "dft", "energy_above_hull_meV_per_atom": 52, "magnetic_order": "none"}, "notes_on_the_results": {"notes": ["By Löwdin's projections, I1's p orbital along the axis of Vzz holds 1.90 electrons, and the two across it 1.90 each on average; I2's p orbital along the axis of Vzz holds 1.90 electrons, and the two across it 1.91 each on average; I3's p orbital along the axis of Vzz holds 1.91 electrons, and the two across it 1.91 each on average. These counts move charge from anions to cations, so they compare only between sites with like neighbours, and to about 0.03 electron. In our tests an imbalance of under 0.2 electron followed the gradient poorly."]}, "run_times": {"this_property": ["r²SCAN+rVV10 single point with electric field gradients (10 atoms, 108 k-points): 24 s on 16 vCPUs (Intel Xeon).", "r²SCAN+rVV10 single point (10 atoms, 108 k-points): 21 s on 16 vCPUs (Intel Xeon).", "Together these used 12 vCPU-minutes."]}}